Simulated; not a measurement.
{"property": "core-level binding energies and their shifts (XPS)", "surface": "bare Si(100), with buckled dimers (p(2×2))", "species": "aniline (aniline), adsorbed whole. 2 of its C are each bonded to 1 Si of the surface; its N is bonded to 1 Si of the surface.", "structure_from": "r²SCAN+rVV10 in our DFT code relaxed it, after a search with a learned potential. It's the lowest structure found in which the adsorbate stays whole, and its reactions, which may lead lower, weren't searched for. In that functional it lies at -2.11 eV from the clean slab and the free adsorbate.", "series": ["Core levels after adsorption of ammonia and the primary amines, RNH2, on bare Si(100), with buckled dimers (p(2×2)), changing the group R", "Core levels after adsorption of substituted benzenes on bare Si(100), with buckled dimers (p(2×2)), changing the substituent", "Core levels after adsorption of aniline on the bare (100) faces of group IV, changing the crystal", "Core levels after adsorption of aniline on Si(100), changing how the surface is ended"], "slab": "The slab was cut from the bulk crystal, with 7 atomic layers and an H-capped back. The lowest 2 layers and their H are held. Here its cell has 56 Si, 23 H, N and 6 C in all, on 1.18 nm², which makes 0.85 of the added species per nm². The p(2×2) buckling stands in for the real face's closely related c(4×2).", "definition": "A binding energy is the energy that takes one electron out of that atom's core shell, with the other electrons relaxed and the nuclei held, as in the main line of an X-ray photoelectron spectrum (XPS). It counts from the clean face's vacuum level, with the substrate's own lines held where they are on the clean face, as spectra are aligned in practice. A measured spectrum counts from the sample's Fermi level, and so lies several eV lower, so it's the distances between the lines here, the substrate's included, that compare with one. A shift is this line less the other, so that a positive one is a higher binding energy. Its initial-state part is the change in the depth of the shell's Kohn–Sham level without a hole, and its final-state part is the rest, which is negative where the hole is better screened. Satellites, multiplets and vibrations are left out.", "method": "Plane-wave PAW DFT in VASP 6.6.1, in r²SCAN, HSE06 and PBEsol, all on that one structure, with a cutoff of 450 eV, real-space projectors, Gaussian smearing of 0.05 eV, a shifted 2×2 mesh, and the Coulomb kernel cut off across the vacuum. The PAW files are Si_GW, H, N_GW and C. Each energy is the difference of two self-consistent total energies, with and without the hole (ΔSCF). The hole is spherical and has no spin, and the rest of the core is frozen. The runs have no spin. The electron leaves the slab. Our own classical correction turns the thin slab, with a hole in every cell, into a thick solid with one hole. It treats the hole as a charge in a layered dielectric (after Komsa and Pasquarello, Phys. Rev. Lett. 110, 095505, 2013), whose permittivity is the slab's own answer to a field in r²SCAN. With a hole the bands' fillings are held, with few or no empty bands, so VASP's warnings of too few bands and of their order are expected. The energy is minimised until a step gains under 3 meV, or for at most 16 steps (twice, if those still gain over 30), in PBEsol from the ground state's orbitals, and then in each other functional from the last one's. That aims at the state which grows out of the ground state, though where the hole pulls an empty level down, electrons can drift into it. HSE06 took one point of that mesh, plus r²SCAN's change from there to the whole mesh. Charges are Bader's, from critic2, and count the hole's own. They're only a rough guide to a shift, since a hole makes its atom's basin swell, and the border between two atoms of one element moves easily. So a species' gain of Bader electrons overstates what the hole draws from the slab, most of all where its atom is bonded to the surface. A bond here is a distance within about 0.4 Å of the sum of two covalent radii.", "scale": "The calculation gives only differences, so each functional is made to match one measured line of each element, which no shift depends on: N 1s at 405.52 eV in NH3 gas (as given by Jana and Herbert, 2023); C 1s at 290.84 eV in CH4 gas (as given by Wang and Chong, 2025); Si 2p3/2 at 107.1 eV in SiH4 gas (our estimate from the 107.3 eV that Ozaki et al., 2016 give for Si 2p, which we take for the doublet's centre).", "known_errors": "Our lab check was on bare and ended faces of Si, Ge, diamond and SiC, small organic molecules on Si and Ge, and bare III–V faces. r²SCAN missed 31 measured shifts between two lines of one element in one sample by 0.12 eV on average, or 25% of their mean size (HSE06 by 0.12 eV and PBEsol by 0.14 eV), and by 0.6 at most, and had the right sign in 24 of the 25 of 0.2 eV or more. It missed 6 distances between lines of unlike elements by 0.17 eV on average, or 0.06% (HSE06 by 0.16 eV and PBEsol by 0.24 eV), and by 0.3 at most. In a change of those from one species or surface to another it missed by 0.23 eV, or 25% of the changes' mean size. That met our own marks. On the molecules by which we chose the PAW files, r²SCAN's shifts differed on average from those of all-electron PySCF, whose whole core relaxes, by 0.04 eV for N (1%; 8 molecules; 0.02 eV in the final-state part alone), 0.05 eV for C (1%; 10 molecules; 0.03 eV in the final-state part alone) and 0.18 eV for Si (7%; 6 molecules; 0.11 eV in the final-state part alone). In tests on a few insulators and semiconductors, a line moved by 0.03 eV on average and 0.16 at most with the holes twice as far apart, at the same coverage (21 holes, in PBEsol); by 0.03 eV on average and 0.10 at most with a thicker slab (9 holes, in PBEsol); by 0.01 eV on average and 0.08 at most with a finer k-mesh (15 holes, in PBEsol); by 0.03 eV on average and 0.13 at most with a cutoff of 600 eV and exact projectors (9 holes, in r²SCAN). No shift of a surface species from a free molecule was checked against measurements, and such a one also has the error of the face's vacuum level. The lines are for this coverage, and include the field of the species in the other cells. In three PBEsol tests outside metals, a quarter of the coverage moved a line by 0.14 to 0.37 eV, or 14 to 27% of the species' change to the vacuum level. A line also depends on its structure: bonds 0.02 Å shorter moved one molecule's Hf 4f by 0.22 eV.", "substrate": {"about": "Its own lines are of a hole on one atom near the clean slab's middle, which is only 4 Å under its outermost atoms, moved by their initial-state shifts to the mean of that element's atoms there.", "binding_energy_eV": {"Si 2p3/2": {"r²SCAN": 104.24, "HSE06": 104.29, "PBEsol": 104.34}}, "standard_deviation_of_those_atoms'_levels_in_r²SCAN_eV": {"Si": 0.17}, "electronic_permittivity_in_the_slab's_middle_in_r²SCAN": 12.2, "change_of_the_vacuum_level_from_the_clean_face's_in_r²SCAN_eV": -1.15}, "lines": [{"line": "N 1s", "atom": "N1", "which_is": "N in aniline, bonded to 2 H and C, and to Si of the surface", "atoms_like_it_with_itself": 1, "bond_lengths_ang": {"H": [1.02, 1.02], "C": [1.47], "surface Si": [2.08]}, "height_over_the_clean_face's_outermost_heavy_atom_ang": 1.5, "binding_energy_eV": {"r²SCAN": 406.58, "HSE06": 406.59, "PBEsol": 406.46}, "shifts": [{"from": "free aniline's N bonded to 2 H and C", "eV": {"r²SCAN": 1.29, "HSE06": 1.32, "PBEsol": 1.15}, "initial-state_part_in_r²SCAN_eV": 3.57, "final-state_part_in_r²SCAN_eV": -2.28}], "in_r²SCAN": {"bader_charge_without_and_with_the_hole_e": [-1.35, -1.28], "species'_gain_of_bader_electrons_with_the_hole": 0.28, "correction_for_the_hole's_images_already_included_eV": 2.6}}, {"line": "C 1s", "atom": "C2", "which_is": "C in aniline, bonded to H and 2 C, and to Si of the surface", "atoms_like_it_with_itself": 2, "bond_lengths_ang": {"H": [1.09], "C": [1.5, 1.5], "surface Si": [2.0]}, "height_over_the_clean_face's_outermost_heavy_atom_ang": 1.7, "binding_energy_eV": {"r²SCAN": 289.78, "HSE06": 289.79, "PBEsol": 289.8}, "shifts": [{"from": "free aniline's C bonded to H and 2 C (the one at 290.08 eV in r²SCAN, 1.39 and 1.39 Å from its heavy neighbours)", "eV": {"r²SCAN": -0.3, "HSE06": -0.36, "PBEsol": -0.33}, "initial-state_part_in_r²SCAN_eV": 1.7, "final-state_part_in_r²SCAN_eV": -2.0}], "in_r²SCAN": {"bader_charge_without_and_with_the_hole_e": [-0.52, -1.32], "species'_gain_of_bader_electrons_with_the_hole": 0.38, "range_of_the_like_atoms'_initial-state_shifts_from_this_one_eV": [0.0, 0.19], "correction_for_the_hole's_images_already_included_eV": 2.62}}, {"line": "C 1s", "atom": "C3", "which_is": "C in aniline, bonded to 2 C and N", "atoms_like_it_with_itself": 1, "bond_lengths_ang": {"C": [1.34, 1.5], "N": [1.47]}, "height_over_the_clean_face's_outermost_heavy_atom_ang": 1.7, "doubt": "Its energy was slow to settle, probably as electrons drifted into a level that the hole pulls down. So every functional's value may include some or all of that transfer, and a measured line may be split, or lie higher. ", "binding_energy_eV": {"r²SCAN": 290.85, "HSE06": 290.92, "PBEsol": 290.87}, "shifts": [{"from": "free aniline's C bonded to N and 2 C", "eV": {"r²SCAN": -0.49, "HSE06": -0.49, "PBEsol": -0.54}, "initial-state_part_in_r²SCAN_eV": 1.8, "final-state_part_in_r²SCAN_eV": -2.29}], "in_r²SCAN": {"bader_charge_without_and_with_the_hole_e": [0.33, -0.86], "species'_gain_of_bader_electrons_with_the_hole": 0.41, "correction_for_the_hole's_images_already_included_eV": 2.6}}, {"line": "C 1s", "atom": "C4", "which_is": "C in aniline, bonded to H and 2 C", "atoms_like_it_with_itself": 3, "bond_lengths_ang": {"H": [1.08], "C": [1.34, 1.5]}, "height_over_the_clean_face's_outermost_heavy_atom_ang": 2.2, "doubt": "Its energy was slow to settle, probably as electrons drifted into a level that the hole pulls down. So every functional's value may include some or all of that transfer, and a measured line may be split, or lie higher. ", "binding_energy_eV": {"r²SCAN": 289.57, "HSE06": 289.61, "PBEsol": 289.59}, "shifts": [{"from": "free aniline's C bonded to H and 2 C (the one at 290.07 eV in r²SCAN, 1.39 and 1.39 Å from its heavy neighbours)", "eV": {"r²SCAN": -0.5, "HSE06": -0.53, "PBEsol": -0.55}, "initial-state_part_in_r²SCAN_eV": 1.39, "final-state_part_in_r²SCAN_eV": -1.89}], "in_r²SCAN": {"bader_charge_without_and_with_the_hole_e": [-0.16, -1.22], "species'_gain_of_bader_electrons_with_the_hole": 0.34, "range_of_the_like_atoms'_initial-state_shifts_from_this_one_eV": [-0.05, 0.24], "correction_for_the_hole's_images_already_included_eV": 2.72}}, {"line": "Si 2p3/2", "atom": "Si5", "which_is": "surface Si bonded to 3 Si, and to N of the species", "atoms_like_it_with_itself": 1, "bond_lengths_ang": {"Si": [2.35, 2.39, 2.4], "species N": [2.08]}, "height_over_the_clean_face's_outermost_heavy_atom_ang": -0.4, "binding_energy_eV": {"r²SCAN": 105.11, "HSE06": 105.22, "PBEsol": 105.14}, "shifts": [{"from": "the substrate's own line", "eV": {"r²SCAN": 0.86, "HSE06": 0.93, "PBEsol": 0.79}, "initial-state_part_in_r²SCAN_eV": 0.84, "final-state_part_in_r²SCAN_eV": 0.02}], "in_r²SCAN": {"bader_charge_without_and_with_the_hole_e": [0.11, -0.69], "correction_for_the_hole's_images_already_included_eV": 2.34}}, {"line": "Si 2p3/2", "atom": "Si6", "which_is": "surface Si bonded to 3 Si, and to C of the species", "atoms_like_it_with_itself": 2, "bond_lengths_ang": {"Si": [2.38, 2.38, 2.38], "species C": [2.0]}, "height_over_the_clean_face's_outermost_heavy_atom_ang": -0.3, "binding_energy_eV": {"r²SCAN": 104.42, "HSE06": 104.49, "PBEsol": 104.52}, "shifts": [{"from": "the substrate's own line", "eV": {"r²SCAN": 0.18, "HSE06": 0.19, "PBEsol": 0.18}, "initial-state_part_in_r²SCAN_eV": 0.09, "final-state_part_in_r²SCAN_eV": 0.09}], "in_r²SCAN": {"bader_charge_without_and_with_the_hole_e": [0.53, -0.82], "correction_for_the_hole's_images_already_included_eV": 2.39}}], "agreement_of_the_functionals": {"shifts_whose_sign_they_agree_on": 6, "shifts_whose_sign_they_disagree_on": 0, "their_mean_span": "0.08 eV, or 13% of the shifts' mean size"}, "clean_face's_top_atoms'_binding_energies_in_r²SCAN_eV": ["Si bonded to 3 Si, 0.0 Å deep: 103.74", "Si bonded to 4 Si, 1.5 Å deep: 104.27", "Si bonded to 3 Si, 0.7 Å deep: 104.46"], "structure": {"about": "In Å, with z along the outward normal. The atoms with lines are numbered, and the rest of the species and the slab's nearest atoms follow.", "cell_ang": [[10.872, 0.0, 0.0], [0.0, 10.872, 0.0], [0.0, 0.0, 22.0]], "atoms": ["N1 0.00 0.00 0.00", "C2 3.78 0.15 0.23", "C3 1.37 0.49 0.18", "C4 2.87 2.38 0.67", "Si5 -0.18 -0.86 -1.89", "Si6 3.93 0.27 -1.76", "C 2.39 -0.35 0.41", "C 3.91 1.54 0.78", "C 1.66 1.94 -0.09", "H -0.68 0.74 0.15", "H -0.20 -0.74 0.67", "H 2.22 -1.40 0.61", "H 4.52 -0.53 0.63", "H 4.84 1.84 1.26", "H 2.91 3.40 1.03", "H 0.79 2.58 0.06", "Si 2.23 1.92 -1.95", "Si 0.48 1.00 -3.17", "Si 3.01 -1.58 -2.95", "Si 5.80 1.23 -2.89", "Si 1.40 -2.62 -1.55", "Si -2.22 -1.70 -2.84", "Si -0.96 -2.91 -4.45", "Si 1.83 -0.31 -4.55", "Si 4.51 2.44 -4.46", "Si 6.80 2.89 -1.48", "Si 0.41 -4.19 -3.00"]}, "run_times": ["the ground state of a slab in VASP, in PBEsol and then r²SCAN, with its answer to a field (86 atoms): 329 s on 16 vCPUs (Intel Xeon).", "the ground state of a slab in VASP, in PBEsol and then r²SCAN and then HSE06 (86 atoms): 421 s on 16 vCPUs (AMD EPYC).", "a core hole of a slab in VASP, in PBEsol and then r²SCAN, 6 runs (86 atoms): 159 to 284 s each on 16 vCPUs (AMD EPYC, Intel Xeon).", "a core hole of a slab in VASP, in PBEsol and then r²SCAN and then HSE06, 6 runs (86 atoms): 229 to 388 s each on 16 vCPUs (AMD EPYC, Intel Xeon)."]}